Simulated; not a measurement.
{"formula": "Nb5Ga2Al", "space_group": "I4/mcm", "property": "plasma frequency and Fermi velocity", "method": {"name": "r²SCAN", "program": "The DFT code and BoltzTraP2 26.3.1", "known_error": "In our tests on 28 metals, its plasma frequencies missed the measured ones by 13% in the median and were mostly too high, most of all in the magnets Fe and FeSn, at 1.7 and 2.6 times the measured."}, "notes": ["BoltzTraP2 interpolated the bands from 1221 irreducible k-points. The sums over the Fermi surface are at 300 K, without spin–orbit coupling. The plasma frequency is Drude's, unscreened. All electrons are taken to have one mean free path λ, which isn't calculated. Correlations that make electrons heavier are left out."], "structure": {"cell": {"a": 6.8, "c": 11.818}, "sites": [["Nb", "4c", 0, 0, 0], ["Nb", "16l", 0.1636, 0.6636, 0.1553], ["Ga", "8h", 0.3671, 0.8671, 0], ["Al", "4a", 0, 0, 0.25]], "relaxed_in": "r²SCAN", "starting_structure": "a calculated one from the Alexandria database"}, "values": {"plasma_frequency_eV": 3.33, "rms_fermi_velocity_1e5_m_per_s": 3.59, "resistivity_times_mean_free_path_1e-16_ohm_m2": 16.9, "lowest_plasma_frequency_eV": 3.11, "highest_plasma_frequency_eV": 3.43, "resistivity_times_mean_free_path_along_best_axis_1e-16_ohm_m2": 15.4, "resistivity_times_mean_free_path_along_worst_axis_1e-16_ohm_m2": 20.9}, "ground_state": {"method": "r²SCAN", "program": "dft", "energy_above_hull_meV_per_atom": 46, "magnetic_order": "none"}, "notes_on_the_results": {"notes": ["The plasma frequency is 3.43 eV in the ab plane and 3.11 along c, with a root mean square of 3.33. On their own k-mesh, these sums have 0.56 states per eV and atom at the Fermi level.", "The resistivity times λ is 15.4 × 10⁻¹⁶ Ω m² in the ab plane and 20.9 along c, with a harmonic mean of 16.9."]}, "run_times": {"this_property": ["r²SCAN single point with band energies, 9 runs (16 atoms, 200 k-points): from 13 s (bands at 34 k-points) to 2.4 min (bands at 1,221 k-points) on 16 vCPUs, summing to 7.4 min.", "BoltzTraP2, band interpolation and Boltzmann transport, 5 runs (16 atoms, 8 bands): from 3 s (183 irreducible k-points) to 12 s (1,221 irreducible k-points) on 4 vCPUs (AMD EPYC), summing to 29 s.", "Together these used 2.0 vCPU-hours."]}}